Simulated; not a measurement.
{"formula": "YZrFe6B4", "space_group": "Pmmm", "property": "electric field gradients and quadrupole couplings", "method": {"name": "r²SCAN", "program": "dft", "known_error": "In our tests on 74 crystals, none a known magnet or with a U, 83 quadrupole couplings lay typically 10% from the measured ones, but small ones can be far off, and in four salts with nearly degenerate d orbitals Fe's Mössbauer splittings were mostly 1.6 to 3 times too large."}, "notes": ["The gradients are for atoms at rest. Vzz is the tensor's principal value of largest size. A coupling is the size of eQVzz/h, for the isotope's tabulated quadrupole moment Q (Stone, IAEA, INDC(NDS)-0833, 2021). A site's number counts its element's sites in the structure's order.", "The gradients are those of the magnetic state, whose order, uneven filling of the orbitals or slight distortion can give a site a gradient or an asymmetry that the structure's symmetry forbids. Where it makes a site's atoms differ, the largest is given. An NQR line leaves out the hyperfine field of that order, which would split it.", "The remaining notes are on the crystal's structure and ground state.", "r²SCAN puts the magnetic metals Cr, Fe and Co too low in energy beside many of their compounds, so one that has been made can seem unstable, most of all where that element is among its competing phases.", "r²SCAN can give a metal moments that are too large, or that the real one lacks, and can choose the wrong order."], "caution": "Some of these results are doubtful; see the notes after them.", "values": {"sites": {"Y": {"Vzz_1e21_V_per_m2": 3.85, "asymmetry": 0.1}, "Zr": {"Vzz_1e21_V_per_m2": 0.96, "asymmetry": 0.87, "isotope": "91Zr", "quadrupole_coupling_size_MHz": 4.1, "highest_NQR_line_MHz": 1.11}, "Fe1": {"Vzz_1e21_V_per_m2": -4.94, "asymmetry": 0.21}, "Fe2": {"Vzz_1e21_V_per_m2": -4.56, "asymmetry": 0.45}, "Fe3": {"Vzz_1e21_V_per_m2": -4.56, "asymmetry": 0.38}, "B1": {"Vzz_1e21_V_per_m2": -1.06, "asymmetry": 0.07, "Vzz_axis": "along a", "isotope": "11B", "quadrupole_coupling_size_MHz": 1.04, "highest_NQR_line_MHz": 0.52}, "B2": {"Vzz_1e21_V_per_m2": -0.91, "asymmetry": 0.1, "Vzz_axis": "along a", "isotope": "11B", "quadrupole_coupling_size_MHz": 0.892, "highest_NQR_line_MHz": 0.447}}}, "structure": {"cell": {"a": 3.241, "b": 4.872, "c": 8.416}, "sites": [["Y", "1a", 0, 0, 0], ["Zr", "1g", 0, 0.5, 0.5], ["Fe", "1d", 0.5, 0, 0.5], ["Fe", "1f", 0.5, 0.5, 0], ["Fe", "4v", 0.5, 0.2522, 0.2555], ["B", "2q", 0, 0, 0.3397], ["B", "2r", 0, 0.5, 0.1719]], "relaxed_in": "r²SCAN", "starting_structure": "a calculated one, made by putting other elements into a structure from the Materials Project or the Crystallography Open Database and relaxing it with the learned potential PET-OMat"}, "ground_state": {"method": "r²SCAN", "program": "dft", "energy_above_hull_meV_per_atom": 170, "magnetic_order": "ferromagnetic"}, "notes_on_the_results": {"notes": ["By Löwdin's projections, B1's p orbital along the axis of Vzz holds 1.03 electrons, and the two across it 0.89 each on average; B2's p orbital along the axis of Vzz holds 1.02 electrons, and the two across it 0.89 each on average. These counts move charge from anions to cations, so they compare only between sites with like neighbours, and to about 0.03 electron. In our tests an imbalance of under 0.2 electron followed the gradient poorly.", "At Y, Zr, Fe1, Fe2 and Fe3, a coarser mesh of k-points may change the gradient by up to a quarter, or by 0.04 × 10²¹ V/m² where it is small.", "Where the asymmetry is near 1, Vzz's sign and axis say little."]}, "run_times": {"this_property": ["r²SCAN single point with electric field gradients, 2 runs (12 atoms, spin-polarised): 44 s (650 k-points) and 72 s (1,440 k-points) on 16 vCPUs (AMD EPYC).", "r²SCAN single point (12 atoms, 672 k-points, spin-polarised): 48 s on 16 vCPUs (AMD EPYC).", "Together these used 44 vCPU-minutes."]}}